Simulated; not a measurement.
{"material": "amorphous SiO₂/largely crystalline HfO₂ with an oxide layer of 50% Gd and 50% P", "family": "dipole layers between amorphous silica and largely crystalline hafnia", "design": {"dopant": "P", "codopant": "Gd", "share": 50}, "added_cations_1e14_per_cm2": {"Gd": 3.63, "P": 3.63}, "method": "Learned potentials made this structure. NEP89 quenched the two films, and PET-MAD relaxed them, and then, with every mass set to 25 u, melted the middle of the stack at 5000 K, held it at 3200 K for 4.5 ps, cooled it to 1400 K in 9 ps and then to 100 K, and relaxed it. r²SCAN in VASP at 420 eV (PAW, Γ point, dipole correction) then relaxed it for up to 12 steps, towards 0.12 eV/Å. Atoms tagged 0 stayed where the potentials put them, and those tagged 2 moved as one body. A threshold shift is the vacuum step of a blank, which is the same stack with a layer of HfO₂, less this stack's. The learned potential is poor for open 4f shells, so it melted Y in place of Gd, and only the DFT relaxation tells the two apart. There Gd is trivalent, with its 4f electrons held in the core, so their levels are left out of the gap. In trials with P alone, no chain of bonds joined the silica to the hafnia in 3 of 16 cells. The shift of such a cell is that of two separate faces with the oxide between them, and not of a bonded gate stack. Our DFT code has no PAW file of Eu, Gd or Yb with 4f in the core, so VASP calculated these cells. The undoped ones are our DFT code's.", "check_against_measurements": "This method missed its check: for six elements, differences between mean shifts were 0.32 V off, where 0.25 was allowed and predicting no change gives 0.44. That supports a large change's direction, and not its size. The other quantities are unchecked. Measured with Gd alone, in other stacks: about −0.35 V from a cap of unknown dose, though +0.11 V without the gate's silicon overlayer (Caraveo-Frescas et al., Applied Physics Letters, 2012). No measured shift was compared for P.", "limits": "There is no silicon channel, gate metal or fixed charge, and the layer was put at the interface by hand. The potentials have no explicit long-range electrostatics. PET-MAD's energies favour large dipoles more than r²SCAN's do, so it probably exaggerates differences between layers. The slab's free faces can set its gap. The melt's height is fixed by an assumed volume for each oxide, which the added thickness mostly repeats.", "note": "This is one small glass. Its step scatters from glass to glass by 0.6 to 1.2 V, depending on the layer, so only the mean of many is a prediction. A state's shares are of its weight inside VASP's PAW spheres, and another division would give other shares.", "zero_of_the_shifts": "The blank only adds HfO₂ to HfO₂, which should shift nothing, yet its vacuum step lies 0.26 ± 0.05 V from that of the stack with no layer, for an unknown cause. So the zero of these shifts is unsure by about that much, and those from the blank were mostly more negative than the measured ones.", "threshold_shift_of_all_cells_V": {"mean": -0.364, "standard_error": 0.089, "cells": 127, "mean_from_the_stack_with_no_layer": -0.092}, "r2SCAN": {"vacuum_step_hafnia_less_silica_eV": -1.564, "slab_gap_eV": 4.038, "highest_filled_state_shares": {"O": 0.95, "Si": 0.0, "Hf": 0.01, "Gd": 0.04, "P": 0.0}, "lowest_empty_state_shares": {"O": 0.15, "Si": 0.0, "Hf": 0.85, "Gd": 0.0, "P": 0.0}, "threshold_shift_V": -0.138, "largest_force_left_eV_per_angstrom": 0.354, "dopants": {"Gd": {"effective_coordination_number": 4.73, "oxygen_bond_angstrom": 2.254, "share_of_its_oxygens_on_Si": 0.53, "share_of_its_oxygens_on_Hf": 0.37}, "P": {"effective_coordination_number": 3.93, "oxygen_bond_angstrom": 1.535, "share_of_its_oxygens_on_Si": 0.0, "share_of_its_oxygens_on_Hf": 0.69}}, "Si_O_Si_bridges": 43, "oxygens_on_one_Si": 10, "O_O_bonds": 0}, "structure_from_the_learned_potentials": {"cell_angstrom": [10.5, 10.5, 30.0], "elements": "O O O O O Si Si Si Si O Si Si O O O O O O O O Si Si O O Si Si O O O O Si O O Si Si O O Si O O Si Si Si Si O Si O O O O O O Si Si O O O Si O O O O O Si O O O O O Si O O Hf O Hf Hf Hf Hf O O O O O O O O O O O Hf O O O O O O O O O O O O O O Hf Hf Hf O O O O O Hf Hf Hf O O O O O Hf Hf Hf Hf Hf Hf O Hf O Hf Hf O O O O O Hf Hf O O Hf O O O Gd O O Gd O O O Gd O O O O Gd O O P O O O O P P P O", "tags": "011010011110010011100101011000111100001111111011100001110000000000111001221111211121211221222121121212211212212121211212122122221122111121222112111111111111111111111111", "positions_angstrom": [[1.5, 6.109, 8.694], [0.788, 10.212, 11.627], [4.357, 0.66, 14.946], [9.453, 1.032, 5.367], [0.869, 8.336, 9.853], [4.208, 8.184, 6.372], [9.647, 2.476, 6.162], [9.41, 6.485, 11.718], [1.028, 8.594, 11.467], [4.007, 9.604, 10.761], [7.22, 4.362, 9.615], [3.072, 6.487, 8.561], [7.533, 4.379, 8.063], [9.473, 4.833, 12.211], [8.498, 3.562, 5.748], [2.8, 2.696, 7.686], [1.889, 1.353, 9.832], [7.939, 2.656, 12.161], [5.298, 7.582, 11.766], [9.347, 2.106, 7.725], [7.524, 4.675, 6.477], [9.266, 3.37, 11.44], [7.769, 8.031, 7.806], [5.046, 7.446, 15.027], [6.704, 9.218, 7.836], [0.246, 7.044, 9.052], [7.947, 7.176, 11.743], [3.265, 4.152, 5.602], [8.193, 6.123, 6.092], [9.105, 8.671, 5.566], [0.486, 0.986, 10.625], [5.482, 2.653, 12.865], [9.6, 0.601, 9.799], [6.362, 2.339, 11.58], [9.963, 10.041, 5.878], [0.976, 9.902, 5.359], [5.645, 8.907, 6.651], [2.952, 1.328, 8.551], [6.082, 0.82, 11.007], [0.03, 2.362, 11.424], [6.488, 6.475, 11.542], [3.878, 8.024, 11.137], [5.528, 0.742, 16.141], [4.836, 6.082, 15.83], [9.767, 6.329, 10.108], [2.338, 2.895, 6.129], [5.609, 2.353, 16.427], [3.594, 6.868, 10.041], [6.632, 5.814, 10.034], [3.351, 7.867, 7.725], [0.69, 3.065, 5.997], [9.98, 10.101, 7.501], [4.397, 5.188, 6.24], [5.182, 10.414, 10.01], [6.014, 9.225, 9.294], [6.287, 5.286, 12.561], [5.934, 4.643, 6.037], [2.359, 10.478, 5.974], [3.961, 5.355, 7.808], [3.424, 9.337, 5.552], [2.252, 0.192, 7.606], [2.692, 1.472, 5.379], [4.458, 0.77, 8.814], [8.807, 7.499, 6.699], [10.143, 7.243, 7.562], [4.354, 6.725, 5.625], [2.514, 8.152, 12.063], [8.711, 3.827, 10.024], [6.201, 3.249, 10.231], [9.003, 0.622, 8.282], [7.481, 0.161, 7.852], [1.232, 6.671, 17.783], [3.924, 4.875, 24.212], [5.074, 3.124, 24.637], [0.347, 2.944, 19.14], [2.256, 4.937, 20.369], [0.489, 10.223, 19.396], [8.11, 8.335, 20.594], [10.324, 3.134, 24.641], [1.573, 10.164, 21.052], [3.941, 6.142, 20.176], [1.629, 6.754, 21.007], [2.632, 3.132, 24.588], [9.343, 9.958, 20.59], [5.395, 4.876, 22.823], [0.13, 4.859, 19.787], [9.088, 3.024, 20.421], [5.394, 8.377, 22.821], [10.321, 10.133, 24.636], [5.577, 9.982, 19.188], [7.879, 10.131, 24.586], [7.921, 8.381, 22.629], [5.395, 1.379, 22.818], [3.955, 3.324, 20.767], [2.63, 10.129, 24.584], [6.738, 10.131, 20.983], [1.776, 1.281, 19.008], [2.674, 1.384, 22.629], [9.579, 0.926, 16.285], [2.672, 8.383, 22.624], [7.256, 0.535, 18.633], [5.071, 10.128, 24.633], [5.069, 6.626, 24.636], [8.866, 7.678, 16.153], [5.754, 6.504, 19.234], [1.26, 10.134, 23.111], [2.98, 1.302, 20.597], [7.923, 4.88, 22.631], [10.32, 6.63, 24.637], [5.576, 4.669, 15.294], [7.878, 6.634, 24.587], [7.091, 8.354, 18.83], [6.513, 3.128, 23.111], [8.178, 1.184, 20.309], [1.263, 3.134, 23.113], [7.541, 5.183, 18.893], [6.752, 6.68, 20.996], [7.924, 1.383, 22.63], [4.638, 8.178, 19.126], [7.881, 3.131, 24.588], [8.743, 5.081, 20.495], [3.922, 8.377, 24.209], [9.172, 8.381, 24.214], [6.725, 4.173, 17.19], [6.509, 6.628, 23.112], [9.176, 4.88, 24.215], [2.628, 6.633, 24.58], [3.927, 1.377, 24.212], [9.756, 1.208, 18.939], [1.625, 4.788, 16.551], [6.511, 10.129, 23.111], [0.144, 8.383, 22.824], [1.492, 2.998, 20.964], [9.406, 6.943, 20.579], [1.908, 8.672, 16.327], [3.272, 5.89, 16.117], [9.176, 1.383, 24.216], [3.1, 8.127, 20.52], [0.146, 1.386, 22.825], [2.673, 4.878, 22.627], [1.258, 6.632, 23.108], [4.796, 10.209, 17.235], [2.112, 4.117, 18.47], [0.144, 4.882, 22.822], [7.602, 4.384, 13.9], [0.073, 3.163, 17.033], [0.0, 5.738, 15.693], [8.339, 9.692, 16.933], [6.479, 2.886, 20.788], [10.431, 8.939, 17.85], [6.838, 10.469, 15.679], [4.236, 2.892, 14.638], [8.058, 5.269, 16.089], [8.168, 2.81, 17.22], [4.811, 1.584, 19.406], [4.017, 10.046, 20.602], [3.818, 9.08, 15.422], [0.008, 7.583, 12.243], [8.714, 6.318, 14.038], [9.37, 2.426, 16.28], [5.653, 6.099, 17.264], [9.116, 2.995, 14.907], [2.037, 8.77, 18.851], [2.348, 3.518, 15.279], [9.094, 6.331, 15.514], [5.201, 2.988, 19.935], [1.272, 8.143, 17.595], [5.333, 3.998, 18.806]]}, "structure_after_r2SCAN": {"cell_angstrom": [10.5, 10.5, 30.0], "elements": "O O O O O Si Si Si Si O Si Si O O O O O O O O Si Si O O Si Si O O O O Si O O Si Si O O Si O O Si Si Si Si O Si O O O O O O Si Si O O O Si O O O O O Si O O O O O Si O O Hf O Hf Hf Hf Hf O O O O O O O O O O O Hf O O O O O O O O O O O O O O Hf Hf Hf O O O O O Hf Hf Hf O O O O O Hf Hf Hf Hf Hf Hf O Hf O Hf Hf O O O O O Hf Hf O O Hf O O O Gd O O Gd O O O Gd O O O O Gd O O P O O O O P P P O", "tags": "011010011110010011100101011000111100001111111011100001110000000000111001221111211121211221222121121212211212212121211212122122221122111121222112111111111111111111111111", "positions_angstrom": [[1.5, 6.109, 8.694], [0.792, 10.175, 11.613], [4.554, 0.382, 15.297], [9.453, 1.032, 5.367], [0.841, 8.328, 9.831], [4.208, 8.184, 6.372], [9.647, 2.476, 6.162], [9.437, 6.431, 11.689], [1.034, 8.558, 11.443], [4.058, 9.55, 10.795], [7.241, 4.314, 9.633], [3.072, 6.487, 8.561], [7.533, 4.379, 8.063], [9.537, 4.81, 12.191], [8.498, 3.562, 5.748], [2.8, 2.696, 7.686], [1.889, 1.342, 9.83], [7.978, 2.617, 12.211], [5.293, 7.456, 11.828], [9.347, 2.106, 7.725], [7.524, 4.675, 6.477], [9.291, 3.341, 11.462], [7.769, 8.031, 7.806], [5.257, 7.188, 15.504], [6.704, 9.218, 7.836], [0.235, 7.032, 9.04], [7.979, 7.081, 11.894], [3.265, 4.152, 5.602], [8.193, 6.123, 6.092], [9.105, 8.671, 5.566], [0.493, 0.961, 10.626], [5.552, 2.543, 12.99], [9.602, 0.601, 9.798], [6.386, 2.295, 11.65], [9.963, 10.041, 5.878], [0.976, 9.902, 5.359], [5.645, 8.907, 6.651], [2.952, 1.328, 8.551], [6.085, 0.801, 11.022], [0.054, 2.327, 11.449], [6.519, 6.37, 11.676], [3.912, 7.963, 11.15], [5.735, 0.513, 16.468], [4.98, 5.765, 16.182], [9.721, 6.317, 10.068], [2.338, 2.895, 6.129], [5.77, 2.126, 16.736], [3.646, 6.835, 10.023], [6.69, 5.746, 10.152], [3.351, 7.867, 7.725], [0.69, 3.065, 5.997], [9.98, 10.101, 7.501], [4.397, 5.188, 6.24], [5.185, 10.402, 10.017], [6.021, 9.222, 9.293], [6.379, 5.201, 12.732], [5.934, 4.643, 6.037], [2.359, 10.478, 5.974], [3.961, 5.355, 7.808], [3.424, 9.337, 5.552], [2.252, 0.192, 7.606], [2.692, 1.472, 5.379], [4.458, 0.77, 8.814], [8.807, 7.499, 6.699], [10.143, 7.243, 7.562], [4.354, 6.725, 5.625], [2.507, 8.076, 12.002], [8.722, 3.749, 10.034], [6.221, 3.218, 10.3], [9.003, 0.622, 8.282], [7.481, 0.161, 7.852], [1.412, 6.282, 18.185], [4.128, 4.48, 24.535], [5.278, 2.729, 24.959], [0.543, 2.556, 19.438], [2.457, 4.545, 20.68], [0.663, 9.848, 19.762], [8.304, 7.943, 20.935], [10.528, 2.738, 24.963], [1.757, 9.811, 21.399], [4.14, 5.768, 20.499], [1.84, 6.35, 21.341], [2.836, 2.736, 24.91], [9.522, 9.582, 20.928], [5.599, 4.48, 23.146], [0.321, 4.452, 20.124], [9.283, 2.625, 20.723], [5.598, 7.982, 23.143], [10.525, 9.737, 24.958], [5.765, 9.591, 19.542], [8.083, 9.736, 24.909], [8.125, 7.986, 22.952], [5.599, 0.983, 23.14], [4.155, 2.934, 21.088], [2.834, 9.733, 24.906], [6.927, 9.738, 21.316], [1.953, 0.891, 19.35], [2.878, 0.988, 22.951], [9.851, 0.69, 16.482], [2.876, 7.987, 22.946], [7.437, 0.166, 18.983], [5.275, 9.732, 24.956], [5.273, 6.23, 24.958], [9.026, 7.407, 16.449], [5.949, 6.175, 19.566], [1.464, 9.738, 23.433], [3.168, 0.915, 20.928], [8.127, 4.484, 22.954], [10.524, 6.234, 24.959], [5.705, 4.403, 15.536], [8.082, 6.239, 24.909], [7.229, 7.955, 19.217], [6.717, 2.732, 23.434], [8.369, 0.801, 20.639], [1.467, 2.739, 23.435], [7.726, 4.814, 19.23], [6.931, 6.305, 21.339], [8.128, 0.988, 22.952], [4.777, 7.81, 19.388], [8.085, 2.736, 24.91], [8.946, 4.684, 20.816], [4.126, 7.981, 24.532], [9.376, 7.985, 24.537], [6.913, 3.843, 17.507], [6.713, 6.232, 23.434], [9.38, 4.484, 24.538], [2.832, 6.237, 24.902], [4.131, 0.982, 24.534], [9.93, 0.809, 19.219], [1.778, 4.471, 16.878], [6.715, 9.733, 23.433], [0.348, 7.987, 23.147], [1.694, 2.61, 21.279], [9.586, 6.54, 20.951], [2.037, 8.326, 16.755], [3.41, 5.583, 16.433], [9.38, 0.987, 24.538], [3.3, 7.722, 20.853], [0.35, 0.991, 23.147], [2.877, 4.482, 22.949], [1.462, 6.236, 23.43], [5.057, 9.964, 17.591], [2.292, 3.736, 18.783], [0.348, 4.486, 23.145], [7.634, 4.187, 14.114], [0.227, 2.892, 17.353], [0.14, 5.465, 16.075], [8.605, 9.496, 17.223], [6.668, 2.464, 21.13], [10.571, 8.522, 18.28], [7.081, 10.318, 16.002], [4.339, 2.609, 14.891], [8.182, 5.006, 16.426], [8.345, 2.463, 17.464], [5.0, 1.177, 19.761], [4.194, 9.642, 20.927], [3.98, 8.802, 15.911], [0.022, 7.534, 12.218], [8.885, 5.996, 14.362], [9.559, 2.178, 16.517], [5.766, 5.68, 17.629], [9.298, 2.795, 15.172], [2.185, 8.382, 19.254], [2.448, 3.23, 15.554], [9.235, 6.04, 15.842], [5.399, 2.585, 20.26], [1.417, 7.749, 18.01], [5.56, 3.575, 19.137]]}, "run_times": ["melt and quench of 2 cells with the learned potential PET-MAD, 64 runs (168 atoms): 2,026 to 5,715 s each on 4 vCPUs (AMD EPYC, Intel Xeon).", "r²SCAN relaxation in VASP, 127 runs (168 atoms): 1,042 to 12,945 s each on 16 vCPUs (AMD EPYC, Intel Xeon).", "HSE06 single point in VASP, 4 runs (168 atoms): 2,112 to 3,821 s each on 16 vCPUs (AMD EPYC)."]}